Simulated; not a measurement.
{"formula": "Ni5Ru", "space_group": "Cmmm", "property": "orbital make-up of the electronic states", "method": {"name": "r²SCAN, with Löwdin's projections of the states", "program": "our DFT code", "known_error": "In our tests on 61 crystals, our DFT code and VASP agreed within 0.05 eV on a centre and 1 point on a share nine times in ten, but another choice of orbitals often changes a share by 10 to 60% of itself, and typically moves a centre by 0.1 eV, or by 0.3 for an early metal's d and 0.7 for a metal's p."}, "notes": ["Our DFT code projects the states on free atoms' orbitals, made orthogonal by Löwdin's method, and our own script averages over energy, so counts and shares are approximate.", "A shell's centre is the mean energy of the middle 80% of its filled states, over all its element's atoms, and its marks are the means around their 10% and 90% points. Its count includes its share of the bonds, so a formally empty shell has one too.", "Energies are from the Fermi level, and states are counted down to −12 eV. A shell may have gaps between its marks, so its centre is a mean and needn't be a level. Weight in a distant band can pull a mark far out, and the centre too.", "Densities of states are of both spins, and are converged to about 5%, except beside narrow peaks and in dips. Those at the Fermi level are averaged over about 0.1 eV, so beside a steep edge they take in its tail.", "The rest of the states lies in shells that aren't named, such as most elements' outer s, or in no orbital, as between the atoms. Most metals' empty p shells aren't projected on, so their neighbours' counts and shares take in part of that weight.", "The remaining notes are on the crystal's structure and ground state.", "r²SCAN can give a metal moments that are too large, or that the real one lacks, and can choose the wrong order."], "caution": "The crystal's structure or ground state is in some doubt; see the notes after the results.", "structure": {"cell": {"a": 3.574, "b": 10.601, "c": 3.564}, "sites": [["Ni", "2a", 0, 0, 0], ["Ni", "4i", 0, 0.3302, 0], ["Ni", "4j", 0, 0.1669, 0.5], ["Ru", "2c", 0.5, 0, 0.5]], "relaxed_in": "r²SCAN", "starting_structure": "a calculated one from the Alexandria database"}, "values": {"filled_shells": {"Ni 3d": {"electrons_per_atom": 8.8, "centre_eV": -2.44, "lower_mark_eV": -4.4, "upper_mark_eV": -0.8}, "Ru 4d": {"electrons_per_atom": 7.4, "centre_eV": -3.29, "lower_mark_eV": -5.5, "upper_mark_eV": -0.7}}, "states_at_the_fermi_level_per_eV_per_atom": 0.83, "mean_states_per_eV_per_atom_in_ranges_from_the_fermi_level": {"−1.5 to 0 eV": 1.49, "−0.3 to 0 eV": 0.74, "0 to 0.3 eV": 1.12, "0 to 1.5 eV": 0.8}, "shares_at_the_fermi_level_percent": {"Ni 3d": 78, "Ru 4d": 13, "the rest": 9}, "states_at_the_fermi_level_per_eV_per_atom_of_its_element": {"Ni 3d": 0.78, "Ru 4d": 0.65}}, "ground_state": {"method": "r²SCAN", "program": "our DFT code", "energy_above_hull_meV_per_atom": 63, "magnetic_order": "ferromagnetic"}, "notes_on_the_results": {"notes": ["Within 1.5 eV of the Fermi level the density of states, per eV and atom and averaged over about 0.1 eV, is highest (2.64) at the lower end of that range. Within 1.5 eV of the Fermi level it is lowest (0.35) at +1.45 eV.", "The remaining notes are on the crystal's structure and ground state.", "The ground state leaves out spin–orbit coupling, which is strong on Ru, and can change or remove the moments, and with them the order and any gap."]}, "run_times": {"this_property": ["Our DFT code, r²SCAN single point with density of states (6 atoms, 1,210 k-points, 6,498-point k-mesh for the density of states, spin-polarised): 33 s on 16 vCPUs (AMD EPYC)."]}}